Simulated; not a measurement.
{"formula": "Ba2ReH7", "space_group": "Fmm2", "property": "spin–orbit splittings at the band edges", "method": {"name": "r²SCAN with spin–orbit coupling", "program": "dft", "known_error": "In our tests on 11 semiconductors with no atom heavier than tellurium, r²SCAN's split-off energies were typically 5% under the measured ones (in Carrier and Wei, arXiv:cond-mat/0403409), while its gaps are usually too narrow, and its spin splittings have had only one test against measurement (Sakano et al., arXiv:1205.3005)."}, "notes": ["The bands, and so the gap, were made self-consistent with spin–orbit coupling, with no atom moved.", "Coordinates of k are in the reciprocal axes of the conventional cell.", "The remaining notes are on the crystal's structure and ground state.", "The gap in r²SCAN is typically 20 to 30% too narrow, by our tests.", "With spin–orbit coupling a gap in r²SCAN is usually too narrow, so it needn't be nearer the real one than the gap without."], "structure": {"cell": {"a": 8.201, "b": 8.696, "c": 8.097}, "sites": [["Ba", "8b", 0.25, 0.25, 0], ["Re", "4a", 0, 0, 0.2461], ["H", "4a", 0, 0, 0.4663], ["H", "8c", 0, 0.2058, 0.2469], ["H", "8d", 0.1096, 0, 0.0698], ["H", "8d", 0.2085, 0, 0.2945]], "relaxed_in": "r²SCAN", "starting_structure": "a guess, made by putting other elements into another crystal's structure, and relaxing or resizing it with learned potentials"}, "values": {"r²SCAN_gap_without_the_coupling_eV": 1.72, "r²SCAN_gap_with_the_coupling_eV": 1.6, "valence_top_at": "Γ", "conduction_bottom_at": "near k = (0.92, 0, 0)", "valence_spin_splitting_meV": 0, "valence_spin_splitting_coefficient_α_eV_Å": 0.06, "conduction_spin_splitting_meV": 28, "conduction_spin_splitting_coefficient_α_eV_Å": 0.25}, "ground_state": {"method": "r²SCAN", "program": "dft", "energy_above_hull_meV_per_atom": 0, "magnetic_order": "none"}, "notes_on_the_results": {"notes": ["Without the coupling, neither edge is a threefold level that lies clear of the other bands, so no split-off energy is given.", "Spins at the valence edge: the band's two branches lie within 1 meV of each other. Near Γ they part by 2αk, with a linear coefficient α of 0.06 eV Å along [1 0 0], under 0.05 along [0 1 0], and next to nothing at right angles to both. The spins keep mostly to one axis, along [0 1 0]. Their component along it makes up 100% of their squared length, with each direction of k weighted by its splitting squared. But the spin–orbit field that splits the branches keeps less to one axis than the spins do, since they follow it more fully along some axes than along others. The field's share, which is the largest α² over the sum of α² along α's three principal axes, is 79%, and counts as the overall share. Rashba's pattern makes up 51% of the spins' squared length, with the same weights.", "Spins at the conduction edge: the band's two branches lie 28 meV apart. The edge lies 0.064 Å⁻¹ from the zone-boundary point k = (1, 0, 0), where time reversal makes them meet, and 11 meV lower than the band there. Near that point they part by 2αk, with a linear coefficient α of 0.25 eV Å along [1 0 0], 0.17 along [0 1 0], and next to nothing at right angles to both. The spins turn the opposite way to k as k goes round the point, in Dresselhaus's pattern. Their component along any one axis makes up at most 70% of their squared length, with each direction of k weighted by its splitting squared. Rashba's pattern makes up 4% of the spins' squared length, with the same weights.", "The remaining notes are on the crystal's structure and ground state.", "The crystal's relaxation began in space group Cm with 10 atoms in the primitive cell, and ended within 0.03 Å of the higher symmetry of space group Fmm2."]}, "run_times": {"this_property": ["r²SCAN+SOC single point with band energies (10 atoms, 4×4×4 k-mesh, with a search for the band edges over many further k-points): 13 s on 16 vCPUs (AMD EPYC)."]}}